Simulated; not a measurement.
{"formula": "Na2EuO3", "space_group": "C2/c", "property": "magnetic ground state among collinear orders", "method": {"name": "r²SCAN", "program": "dft", "known_error": "On compounds whose moments are Eu's in our tests, it told rightly whether a magnet has a net moment or is an antiferromagnet in 40 of 65, gave a net moment to 25 of the 51 antiferromagnets, and gave moments to all 6 that have no magnetic order. Its competing phases and elements may have used any of our builds. Put on one zero, their energies agreed within 0.13 meV per atom in nine of ten, but about one magnetic run in fifty ended in another state."}, "notes": ["The moments are spins alone, and a site's is that within a sphere whose radius is about 0.4 of its atom's shortest bond.", "A label such as Eu1 counts that element's sites, in the structure's order.", "r²SCAN puts Eu's filled 4f levels too high, which narrows the gap of a compound of divalent Eu or closes it, and its volume can be 5% too small. It also binds trivalent Eu too weakly, by about 0.6 eV for each Eu atom beyond its usual error, in our test against measurement.", "Beside the open 4f shell of trivalent Ce, Eu or Yb, the gap in r²SCAN usually opens at the 4f levels, and was 4 to 8 times too narrow in our tests on five oxides."], "caution": "Some of these results are doubtful; see the notes after them.", "values": {"magnetic_order": "ferromagnetic", "kind_of_order_is_decided_in_this_method": true, "net_moment_μB_per_formula_unit": 5.0, "magnetisation_T": 0.7, "site_moments_μB": {"Eu1": 5.71, "Eu2": 5.71, "O1": -0.33, "O2": -0.25, "O3": -0.34}, "list_of_orders": [{"order": "parallel spins", "energy_meV_per_magnetic_atom": 0}, {"order": "spins opposed in none of the Eu1–Eu2 pairs at 3.42 Å, half of the Eu2–Eu2 pairs at 5.77 Å and none of the Eu1–Eu2 pairs at 6.84 Å", "energy_meV_per_magnetic_atom": 1.1}, {"order": "spins opposed in none of the Eu1–Eu2 pairs at 3.42 Å, all of the Eu2–Eu2 pairs at 5.77 Å and none of the Eu1–Eu2 pairs at 6.84 Å", "energy_meV_per_magnetic_atom": 2.3}, {"order": "spins opposed in all of the Eu1–Eu2 pairs at 3.42 Å, all of the Eu2–Eu2 pairs at 5.77 Å and all of the Eu1–Eu2 pairs at 6.84 Å", "energy_meV_per_magnetic_atom": 169}]}, "structure": {"cell": {"a": 5.922, "b": 10.259, "c": 11.058, "beta": 100.17}, "sites": [["Na", "4c", 0.25, 0.25, 0], ["Na", "4e", 0, 0.5848, 0.25], ["Na", "8f", 0.2355, 0.4217, 0.5002], ["Eu", "4e", 0, 0.2536, 0.25], ["Eu", "4e", 0, 0.9195, 0.25], ["O", "8f", 0.1027, 0.0821, 0.1408], ["O", "8f", 0.1368, 0.4045, 0.1366], ["O", "8f", 0.1448, 0.2342, 0.6406]], "relaxed_in": "r²SCAN", "starting_structure": "a guess, made by putting other elements into another crystal's structure, and relaxing or resizing it with learned potentials"}, "ground_state": {"method": "r²SCAN", "program": "dft", "energy_above_hull_meV_per_atom": 11}, "notes_on_the_results": {"notes": ["By their coarse meshes of k-points, the list's energies can be several meV off.", "Its Eu has a moment of about 6 μB, which marks it as trivalent, or nearly so. The real trivalent ion has no moment in its ground state, since its orbital moment, which is left out here, cancels its spin. r²SCAN also puts its one empty majority-spin 4f level at or just above the Fermi level, which closes any real gap or makes it far too narrow.", "This is the lowest state found from 23 collinear starts. The list's distances and energies, per Eu, are from rougher runs with fewer k-points, on the structure relaxed from parallel spins. With the full k-points, and relaxed only where that promised a gain, the best other state lies 1.1 meV per Eu higher. The list leaves out further states, from +50 up."]}}